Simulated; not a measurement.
{"material": "amorphous SiO₂/largely crystalline HfO₂ with an oxide layer of 50% Mo and 50% Y", "family": "dipole layers between amorphous silica and largely crystalline hafnia", "design": {"dopant": "Y", "codopant": "Mo", "share": 50}, "added_cations_1e14_per_cm2": {"Mo": 3.63, "Y": 3.63}, "method": "Learned potentials made this structure. NEP89 quenched the two films, and PET-MAD relaxed them, and then, with every mass set to 25 u, melted the middle of the stack at 5000 K, held it at 3200 K for 4.5 ps, cooled it to 1400 K in 9 ps and then to 100 K, and relaxed it. r²SCAN at 500 eV (PAW, Γ point, dipole correction) then relaxed it for up to 12 steps, towards 0.12 eV/Å. Atoms tagged 0 stayed where the potentials put them, and those tagged 2 moved as one body. The undoped stacks' and crystalline oxides' values were calculated beforehand in the DFT code, with the same PAW files. A threshold shift is the vacuum step of a blank, which is the same stack with a layer of HfO₂, less this stack's.", "check_against_measurements": "This method missed its check: for six elements, differences between mean shifts were 0.32 V off, where 0.25 was allowed and predicting no change gives 0.44. That supports a large change's direction, and not its size. The other quantities are unchecked. No measured shift was compared for Mo. Measured with Y alone, in other stacks: −0.14 V for 0.1 nm of its oxide, and −0.22 V for 0.7 nm (Zheng et al., IEEE Transactions on Electron Devices, 2022).", "limits": "There is no silicon channel, gate metal or fixed charge, and the layer was put at the interface by hand. The potentials have no explicit long-range electrostatics. PET-MAD's energies favour large dipoles more than r²SCAN's do, so it probably exaggerates differences between layers. The slab's free faces can set its gap. The melt's height is fixed by an assumed volume for each oxide, which the added thickness mostly repeats.", "note": "This is one small glass. Its step scatters from glass to glass by 0.6 to 1.2 V, depending on the layer, so only the mean of many is a prediction. A state's shares are as the DFT code divides it among the atoms, and another division would give other shares.", "zero_of_the_shifts": "The blank only adds HfO₂ to HfO₂, which should shift nothing, yet its vacuum step lies 0.26 ± 0.05 V from that of the stack with no layer, for an unknown cause. So the zero of these shifts is unsure by about that much, and those from the blank were mostly more negative than the measured ones. This layer's mean shift is negative from the blank and positive from the stack with no layer, so the calculation doesn't show which way it moves a threshold.", "threshold_shift_of_all_cells_V": {"mean": -0.226, "standard_error": 0.074, "cells": 128, "mean_from_the_stack_with_no_layer": 0.039}, "r2SCAN": {"vacuum_step_hafnia_less_silica_eV": -0.018, "slab_gap_eV": 2.17, "highest_filled_state_shares": {"O": 0.95, "Si": 0.0, "Hf": 0.04, "Y": 0.0, "Mo": 0.0}, "lowest_empty_state_shares": {"O": 0.38, "Si": 0.0, "Hf": 0.02, "Y": 0.02, "Mo": 0.58}, "threshold_shift_V": -1.37, "largest_force_left_eV_per_angstrom": 0.208, "dopants": {"Mo": {"effective_coordination_number": 4.08, "oxygen_bond_angstrom": 1.792, "share_of_its_oxygens_on_Si": 0.06, "share_of_its_oxygens_on_Hf": 0.53}, "Y": {"effective_coordination_number": 5.67, "oxygen_bond_angstrom": 2.253, "share_of_its_oxygens_on_Si": 0.05, "share_of_its_oxygens_on_Hf": 0.75}}, "Si_O_Si_bridges": 47, "oxygens_on_one_Si": 2, "O_O_bonds": 0}, "structure_from_the_learned_potentials": {"cell_angstrom": [10.5, 10.5, 30.0], "elements": "O O O Si O O Si Si O O O O O O Si O O Si Si O O O Si O O Si Si Si Si O O O Si Si O O O O O O O O O Si O Si O O O O O O Si Si Si O Si O Si O Si O O Si O Si Si O O O O O O O Hf O O O Hf O O O Hf O O O O Hf Hf Hf O Hf Hf Hf O Hf Hf O Hf O Hf Hf O O O Hf Hf O O O O O Hf O O O Hf O O O Hf Hf O Hf O Hf Hf O O O O O O O O O Hf O O O O O O O O O O Y O O O O O O Y O Mo O O O Y O O Mo Mo O Y O O Mo", "tags": "00101011101100111000011000001111010101111000110011001100011111110000110021212221121112122211212111211121221221111212221222212111111222112222121211111111111111111111111111", "positions_angstrom": [[1.993, 1.491, 8.817], [4.124, 2.274, 7.42], [2.034, 8.97, 12.282], [9.264, 4.665, 5.896], [8.43, 0.007, 10.417], [5.684, 2.677, 5.388], [4.669, 10.212, 9.424], [3.644, 4.104, 11.113], [8.592, 2.424, 9.339], [8.797, 4.752, 7.45], [7.34, 8.75, 12.101], [0.854, 5.756, 9.657], [2.145, 7.383, 7.88], [10.11, 0.345, 8.572], [6.484, 5.406, 10.768], [9.909, 9.11, 12.258], [3.458, 3.686, 9.577], [0.971, 0.713, 7.809], [4.201, 2.12, 5.814], [4.209, 0.537, 5.452], [8.827, 8.846, 5.905], [3.778, 2.757, 11.992], [8.588, 0.734, 8.971], [0.707, 1.694, 6.526], [6.186, 9.282, 5.885], [2.077, 8.446, 6.647], [9.853, 7.606, 6.215], [4.667, 9.713, 6.273], [4.715, 1.505, 11.63], [4.653, 8.215, 11.977], [7.628, 5.265, 11.881], [6.917, 4.655, 9.388], [0.854, 7.152, 8.844], [8.885, 4.604, 12.663], [7.365, 2.613, 7.519], [5.038, 4.906, 11.267], [4.688, 10.034, 7.861], [3.356, 9.543, 10.119], [0.61, 6.807, 12.101], [0.727, 8.326, 9.997], [0.043, 8.547, 17.124], [10.065, 7.369, 7.841], [2.804, 2.816, 5.241], [7.881, 3.848, 8.437], [4.754, 1.238, 10.012], [7.464, 1.859, 13.148], [1.689, 9.894, 7.252], [1.978, 3.761, 7.518], [10.161, 4.469, 11.651], [6.372, 6.956, 10.395], [3.549, 8.567, 5.972], [7.71, 10.076, 7.908], [3.497, 9.336, 11.734], [0.88, 5.44, 11.261], [2.926, 2.761, 8.387], [8.186, 3.61, 5.222], [1.425, 3.113, 6.133], [5.943, 9.462, 10.058], [8.497, 9.873, 11.875], [8.358, 0.541, 12.971], [6.076, 8.319, 11.179], [8.426, 3.11, 13.018], [6.224, 1.807, 12.115], [0.7, 8.342, 11.611], [9.304, 6.249, 5.479], [7.235, 2.443, 5.897], [7.643, 9.903, 6.298], [7.726, 0.898, 5.606], [6.795, 1.983, 14.644], [2.358, 4.914, 11.64], [0.268, 4.088, 5.562], [0.856, 7.983, 5.664], [8.29, 4.77, 24.725], [9.406, 8.202, 21.088], [1.746, 3.017, 24.349], [6.293, 2.98, 19.33], [8.288, 1.27, 24.721], [0.274, 10.018, 22.964], [9.661, 8.267, 23.25], [6.869, 1.225, 20.976], [1.564, 4.597, 16.619], [0.272, 3.019, 22.962], [5.412, 4.788, 19.079], [6.49, 4.642, 17.31], [9.338, 4.84, 21.128], [2.997, 10.025, 22.766], [1.381, 6.616, 18.84], [1.747, 10.018, 24.351], [1.747, 6.516, 24.345], [6.997, 6.517, 24.353], [9.148, 3.032, 19.124], [2.728, 2.995, 20.632], [4.413, 8.27, 23.247], [2.728, 10.006, 20.634], [3.041, 8.27, 24.717], [5.41, 8.358, 19.434], [7.956, 6.519, 20.715], [5.933, 1.241, 17.317], [6.994, 3.017, 24.35], [9.318, 9.916, 19.151], [7.89, 3.05, 20.67], [2.74, 3.019, 17.325], [0.598, 1.269, 24.777], [4.012, 6.768, 19.035], [3.041, 4.767, 24.716], [9.66, 1.268, 23.25], [8.008, 10.014, 20.68], [5.85, 8.272, 24.778], [5.523, 3.017, 22.959], [6.61, 10.003, 19.164], [3.96, 2.264, 15.688], [1.646, 1.233, 20.767], [7.873, 5.901, 17.424], [2.999, 6.519, 22.761], [5.582, 8.273, 17.196], [5.525, 6.52, 22.963], [4.408, 1.267, 23.25], [0.6, 4.771, 24.775], [1.417, 3.062, 18.871], [8.248, 10.018, 22.766], [6.996, 10.018, 24.35], [9.659, 4.768, 23.25], [8.291, 8.268, 24.723], [5.433, 1.158, 19.532], [0.6, 8.265, 24.776], [2.727, 6.517, 20.626], [0.055, 8.283, 19.345], [4.138, 4.702, 20.865], [1.757, 1.11, 16.942], [3.874, 4.661, 17.603], [6.836, 8.238, 20.923], [8.247, 6.518, 22.767], [0.275, 6.517, 22.956], [5.849, 4.768, 24.774], [2.868, 8.787, 16.565], [0.843, 6.645, 15.171], [4.412, 4.768, 23.246], [5.847, 1.267, 24.776], [2.994, 3.014, 22.762], [3.04, 1.27, 24.725], [1.645, 4.781, 20.807], [8.245, 3.022, 22.766], [1.577, 8.276, 20.776], [5.527, 10.019, 22.957], [3.83, 2.467, 18.931], [0.726, 9.903, 15.136], [0.639, 3.66, 14.353], [2.764, 6.487, 17.178], [6.612, 6.597, 18.974], [9.24, 5.468, 13.994], [1.379, 9.849, 18.791], [7.764, 9.524, 15.102], [4.093, 9.992, 19.177], [4.133, 8.262, 21.121], [0.014, 1.29, 19.306], [4.066, 0.22, 12.376], [0.166, 4.963, 15.336], [9.452, 4.786, 16.726], [9.353, 1.246, 21.143], [5.599, 7.494, 14.457], [0.056, 4.75, 19.282], [4.152, 1.268, 21.152], [6.83, 4.86, 20.757], [5.442, 1.306, 15.688], [1.475, 9.815, 16.76], [9.17, 6.584, 18.974], [9.671, 8.337, 15.069], [5.134, 10.152, 15.194], [7.879, 7.234, 15.991], [6.375, 8.459, 15.612]]}, "structure_after_r2SCAN": {"cell_angstrom": [10.5, 10.5, 30.0], "elements": "O O O Si O O Si Si O O O O O O Si O O Si Si O O O Si O O Si Si Si Si O O O Si Si O O O O O O O O O Si O Si O O O O O O Si Si Si O Si O Si O Si O O Si O Si Si O O O O O O O Hf O O O Hf O O O Hf O O O O Hf Hf Hf O Hf Hf Hf O Hf Hf O Hf O Hf Hf O O O Hf Hf O O O O O Hf O O O Hf O O O Hf Hf O Hf O Hf Hf O O O O O O O O O Hf O O O O O O O O O O Y O O O O O O Y O Mo O O O Y O O Mo Mo O Y O O Mo", "tags": "00101011101100111000011000001111010101111000110011001100011111110000110021212221121112122211212111211121221221111212221222212111111222112222121211111111111111111111111111", "positions_angstrom": [[1.993, 1.491, 8.817], [4.124, 2.274, 7.42], [2.087, 8.855, 12.29], [9.264, 4.665, 5.896], [8.387, 0.04, 10.434], [5.684, 2.677, 5.388], [4.714, 10.152, 9.435], [3.634, 4.039, 11.135], [8.608, 2.425, 9.32], [8.797, 4.752, 7.45], [7.379, 8.698, 12.061], [0.814, 5.742, 9.646], [2.145, 7.383, 7.88], [10.11, 0.345, 8.572], [6.501, 5.304, 10.842], [9.962, 9.11, 12.118], [3.482, 3.646, 9.586], [0.971, 0.713, 7.809], [4.201, 2.12, 5.814], [4.209, 0.537, 5.452], [8.827, 8.846, 5.905], [3.766, 2.679, 11.993], [8.59, 0.732, 8.986], [0.707, 1.694, 6.526], [6.186, 9.282, 5.885], [2.077, 8.446, 6.647], [9.853, 7.606, 6.215], [4.667, 9.713, 6.273], [4.737, 1.436, 11.679], [4.708, 8.159, 11.996], [7.637, 5.114, 11.955], [6.921, 4.605, 9.425], [0.854, 7.152, 8.844], [8.906, 4.422, 12.706], [7.365, 2.613, 7.519], [5.033, 4.828, 11.303], [4.688, 10.034, 7.861], [3.401, 9.505, 10.146], [0.567, 6.743, 12.09], [0.802, 8.301, 9.993], [0.072, 7.406, 17.174], [10.065, 7.369, 7.841], [2.804, 2.816, 5.241], [7.881, 3.848, 8.437], [4.839, 1.158, 10.065], [7.444, 1.682, 13.273], [1.689, 9.894, 7.252], [1.978, 3.761, 7.518], [10.124, 4.356, 11.601], [6.425, 6.85, 10.462], [3.549, 8.567, 5.972], [7.71, 10.076, 7.908], [3.538, 9.265, 11.758], [0.831, 5.368, 11.243], [2.926, 2.761, 8.387], [8.186, 3.61, 5.222], [1.425, 3.113, 6.133], [5.966, 9.317, 9.99], [8.533, 9.822, 11.862], [8.384, 0.414, 13.025], [6.116, 8.242, 11.173], [8.339, 2.992, 13.19], [6.223, 1.747, 12.214], [0.736, 8.287, 11.607], [9.304, 6.249, 5.479], [7.235, 2.443, 5.897], [7.643, 9.903, 6.298], [7.726, 0.898, 5.606], [6.773, 1.472, 14.756], [2.318, 4.839, 11.616], [0.268, 4.088, 5.562], [0.856, 7.983, 5.664], [8.312, 3.594, 24.757], [9.446, 7.018, 21.109], [1.768, 1.841, 24.381], [6.277, 1.852, 19.385], [8.31, 0.094, 24.753], [0.296, 8.842, 22.996], [9.683, 7.091, 23.282], [6.896, 0.077, 21.01], [1.6, 3.314, 16.509], [0.294, 1.843, 22.994], [5.466, 3.698, 19.1], [6.529, 3.541, 17.334], [9.339, 3.666, 21.171], [3.019, 8.849, 22.798], [1.44, 5.415, 18.862], [1.769, 8.842, 24.384], [1.769, 5.34, 24.377], [7.019, 5.341, 24.385], [9.161, 1.895, 19.14], [2.766, 1.814, 20.679], [4.435, 7.094, 23.28], [2.758, 8.835, 20.67], [3.063, 7.094, 24.75], [5.451, 7.226, 19.453], [7.989, 5.391, 20.743], [6.053, 0.224, 17.322], [7.016, 1.841, 24.382], [9.365, 8.742, 19.195], [7.906, 1.904, 20.698], [2.758, 1.782, 17.404], [0.62, 0.092, 24.81], [4.087, 5.612, 19.043], [3.063, 3.591, 24.748], [9.682, 0.092, 23.282], [8.045, 8.874, 20.712], [5.872, 7.095, 24.81], [5.545, 1.84, 22.992], [6.661, 8.867, 19.178], [3.976, 1.169, 15.737], [1.671, 0.066, 20.792], [7.923, 4.806, 17.422], [3.021, 5.343, 22.794], [5.604, 7.305, 17.126], [5.547, 5.343, 22.995], [4.43, 0.091, 23.282], [0.622, 3.594, 24.807], [1.44, 1.931, 18.92], [8.27, 8.842, 22.799], [7.018, 8.842, 24.382], [9.681, 3.592, 23.282], [8.313, 7.092, 24.755], [5.471, 0.004, 19.564], [0.622, 7.089, 24.808], [2.784, 5.335, 20.657], [0.106, 7.113, 19.386], [4.166, 3.532, 20.862], [1.686, -0.044, 17.005], [3.846, 3.461, 17.694], [6.864, 7.097, 20.953], [8.269, 5.342, 22.799], [0.297, 5.341, 22.988], [5.871, 3.592, 24.807], [2.908, 7.631, 16.679], [1.18, 5.613, 15.331], [4.434, 3.592, 23.278], [5.869, 0.091, 24.808], [3.016, 1.837, 22.795], [3.062, 0.093, 24.758], [1.679, 3.613, 20.893], [8.267, 1.845, 22.798], [1.616, 7.082, 20.812], [5.549, 8.843, 22.989], [3.817, 1.182, 18.946], [0.824, 8.683, 15.145], [0.576, 2.999, 13.969], [2.828, 5.333, 17.211], [6.67, 5.511, 18.959], [9.437, 5.207, 14.009], [1.425, 8.676, 18.857], [7.943, 8.477, 15.063], [4.132, 8.833, 19.218], [4.169, 7.082, 21.137], [0.05, 0.124, 19.319], [4.094, 0.146, 12.424], [0.38, 3.999, 15.324], [9.45, 3.815, 16.45], [9.376, 0.092, 21.154], [5.74, 6.613, 14.351], [0.095, 3.592, 19.402], [4.183, 0.102, 21.185], [6.852, 3.748, 20.754], [5.572, 0.433, 15.703], [1.492, 8.638, 16.799], [9.226, 5.394, 18.984], [9.715, 7.162, 15.095], [5.408, 9.3, 15.071], [7.848, 6.241, 16.109], [6.465, 7.527, 15.579]]}, "run_times": ["melt and quench of 2 cells with the learned potential PET-MAD, 64 runs (170 atoms): 2,051 to 5,493 s each on 4 vCPUs (AMD EPYC, Intel Xeon).", "r²SCAN relaxation, 128 runs (170 atoms): 131 to 1,350 s each on 16 vCPUs (AMD EPYC, Intel Xeon).", "HSE06 single point, 4 runs (170 atoms): 487 to 845 s each on 16 vCPUs (AMD EPYC, Intel Xeon)."]}